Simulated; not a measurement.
{"formula": "CuMnGaS4", "space_group": "P4_122", "property": "effective masses", "method": {"name": "r²SCAN without spin–orbit coupling or phonons, as the bare bands' conductivity masses, averaged over each edge's carriers at 300 K", "program": "The DFT code and BoltzTraP2 26.3.1", "known_error": "We have no test on magnets, whose masses depend strongly on the functional."}, "notes": ["A carrier's mass is the harmonic mean over directions.", "The distance to the next band is the least at one k-point, among the states within 0.1 eV of the edge.", "Spin–orbit coupling splits a degenerate valence top, and can make the holes' density-of-states mass lighter.", "The moments are held in their order, which a real crystal may have lost at 300 K. Another order, even of nearly the same energy, can halve or double a heavy mass.", "The remaining notes are on the crystal's structure and ground state.", "r²SCAN can choose the wrong magnetic order, or give one to a crystal that really has none."], "caution": "Some of these results are doubtful; see the notes after them.", "values": {"electron_mass_mₑ": 2.6, "electron_masses_by_direction_mₑ": {"in the ab plane": 4.9, "along c": 1.3}, "electron_density_of_states_mass_mₑ": 4.3, "effective_density_of_conduction_states_at_300_K_per_cm3": 2.3e+20, "distance_to_the_next_conduction_band_of_its_spin_eV": 0.0, "hole_mass_mₑ": 0.84, "hole_masses_by_direction_mₑ": {"in the ab plane": 0.86, "along c": 0.81}, "hole_density_of_states_mass_mₑ": 1.9, "effective_density_of_valence_states_at_300_K_per_cm3": 6.6e+19, "distance_to_the_next_valence_band_of_its_spin_eV": 0.0}, "structure": {"cell": {"a": 7.012, "c": 9.856}, "sites": [["Cu", "4c", 0.2487, 0.2487, 0.375], ["Mn", "4a", 0, 0.2438, 0], ["Ga", "4b", 0.5, 0.2525, 0], ["S", "8d", 0.0108, 0.2427, 0.7611], ["S", "8d", 0.2411, 0.4818, 0.9972]], "relaxed_in": "r²SCAN", "starting_structure": "a calculated one from the Open Quantum Materials Database"}, "ground_state": {"method": "r²SCAN", "program": "dft", "energy_above_hull_meV_per_atom": 36, "magnetic_order": "antiferromagnetic"}, "notes_on_the_results": {"notes": ["Three bands of one spin meet at the valence top, to within 5 meV.", "The gap of these bands, 0.43 eV, is well under HSE06's, 0.74, but HSE06 can overstate the gaps of such compounds, so either may be the nearer.", "The real crystal may be a metal, without these band edges.", "The magnetic cell is twice as large as the crystal's primitive cell. That folds the bands, so the next band can be the same one, brought from another wavevector.", "The remaining notes are on the crystal's structure and ground state.", "Without a U, the gap in r²SCAN of a compound with moments on an open d shell can be several times too narrow."]}, "run_times": {"this_property": ["r²SCAN single point with band energies, 10 runs (56 atoms, 48 k-points, spin-polarised): from 41 s (bands at 1 k-point) to 9.3 min (bands at 160 k-points) on 16 vCPUs, summing to 61 min.", "BoltzTraP2, band interpolation and Boltzmann transport (56 atoms, 30 bands, 454 irreducible k-points): 15 s on 4 vCPUs (AMD EPYC).", "Together these used 16 vCPU-hours."]}}